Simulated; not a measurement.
{"formula": "VAu2", "space_group": "Immm", "property": "relaxed structure and ground state", "method": {"name": "revPBE+D3", "program": "dft", "in_general": "The crystal is relaxed with density functional theory in a plane-wave PAW code, using revPBE+D3, with spin. That is revPBE, a GGA functional, with the D3(BJ) correction for dispersion forces. DFT starts from a learned potential's guess (PET-MAD or PET-OMat) where that lies near the starting structure, and from the starting structure too where the guess goes far. A few collinear magnetic orders are tried wherever a moment survives, and the relaxation keeps the starting symmetry unless such an order lowers it. All this is at 0 K, for perfectly ordered crystals, without zero-point energy, spin–orbit coupling or a Hubbard U.", "caveats": ["It is sometimes given in Amm2, a subgroup of this structure's Cmcm."]}, "values": {"volume_Å3_per_atom": 15.69, "density_g_per_cm3": 15.69, "formation_energy_eV_per_atom": -0.019, "band_gap_eV": 0.0, "magnetic_order": "antiferromagnetic", "net_spin_moment_μB_per_formula_unit": 0.0, "largest_atomic_spin_moment_μB": 1.77}, "structure": {"cell": {"a": 2.98, "b": 3.773, "c": 8.373}, "sites": [["V", "2a", 0, 0, 0], ["Au", "4i", 0, 0, 0.3364]], "relaxed_in": "revPBE+D3", "starting_structure": "a measured one from the Crystallography Open Database", "before_relaxation": {"space_group": "Cmcm", "cell": {"a": 8.482, "b": 4.81, "c": 4.684}, "sites": [["V", "4c", 0, 0.22, 0.25], ["Au", "8g", 0.17, 0.72, 0.25]]}}, "measured": ["The calculation began from the structure of COD 1510476 (Zeitschrift für Metallkunde 53, 433, 1962)."], "notes_on_the_results": {"notes": ["Relaxed VAu₂: space group Immm, 3 atoms in the primitive cell, 15.69 Å³ per atom, 15.69 g/cm³", "The crystal began in space group Cmcm with 6 atoms in the primitive cell, and ended within 0.03 Å of this higher symmetry.", "Neighbours: V has 10 Au (8 at 2.77 and 2 at 2.82 Å) and 2 V at 2.98 Å [cuboctahedron]. Au has 7 Au (1 at 2.74, 4 at 2.81 and 2 at 2.98 Å) and 5 V (4 at 2.77 and 1 at 2.82 Å) [cuboctahedron].", "DFT ends in this structure both from the starting structure and from a learned potential's guess.", "Formation energy: −0.019 eV per atom, from bcc V (space group Im-3m) and fcc Au (space group Fm-3m).", "Magnetism: antiferromagnetic, with no net moment. Spins are opposed in all of the V–V pairs at 2.98 Å and in none at 3.77 Å. The spins form alternating (101) layers, 2.8 Å apart. The moments within atomic spheres, whose radii are about 0.4 of each atom's shortest bond and so grow with it, are V ±1.77 μB.", "This is the lowest state found from 17 collinear starts. On one structure from earlier in the search, far from the final one, rougher runs with fewer k-points give the states these energies in meV per V, by the share of V–V pairs that are opposed: this order (half at 3.40 Å, all at 4.81 Å and half at 4.83 Å), −93; none at 3.40 Å, none at 4.81 Å and all at 4.83 Å, −85; half at 3.40 Å, half at 4.81 Å and 3/4 at 4.83 Å, −74; half at 3.40 Å, half at 4.81 Å and 1/4 at 4.83 Å, −63; parallel, 0; all at 3.40 Å, none at 4.81 Å and half at 4.83 Å, +1.6. With each relaxed and with the full k-points, this state lies 115 meV per V below parallel spins.", "Band gap (revPBE+D3): none, so it is a metal. The density of states at the Fermi level, averaged over about 0.1 eV, is 0.79 per eV per atom."]}, "run_times": {"this_calculation": ["revPBE+D3 single point, 22 runs: from 7 s (6 atoms, 360 k-points, light settings) to 63 s (12 atoms, 180 k-points, spin-polarised, light settings) on 4 vCPUs (Intel Xeon), summing to 8.9 min.", "revPBE+D3 single point, 5 runs (spin-polarised): from 7 s (6 atoms, 980 k-points) to 22 s (12 atoms, 486 k-points) on 16 vCPUs, summing to 69 s.", "revPBE+D3 relaxation, 4 runs (spin-polarised): from 17 s (12 atoms, 224 k-points, 6 steps) to 44 s (6 atoms, 448 k-points, 7 steps) on 16 vCPUs, summing to 2.0 min.", "revPBE+D3 relaxation (6 atoms, 144 k-points, spin-polarised, 4 steps): 13 s on 4 vCPUs (Intel Xeon).", "revPBE+D3 single point with band energies, 2 runs (6 atoms, 980 k-points, bands at 612 k-points, spin-polarised): 14 to 18 s each on 16 vCPUs (AMD EPYC).", "s-dftd3, D3 dispersion energies at several volumes (12 atoms): 1 s on 4 vCPUs (Intel Xeon).", "Together these used 96 vCPU-minutes."]}}